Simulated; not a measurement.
{"formula": "Cs2TiBr2F4", "space_group": "I4/mmm", "property": "orbital make-up of the electronic states", "method": {"name": "r²SCAN+rVV10, with Löwdin's projections of the states", "program": "our DFT code", "known_error": "In our tests on 61 crystals, our DFT code and VASP agreed within 0.05 eV on a centre and 1 point on a share nine times in ten, but another choice of orbitals often changes a share by 10 to 60% of itself, and typically moves a centre by 0.1 eV, or by 0.3 for an early metal's d and 0.7 for a metal's p."}, "notes": ["Our DFT code projects the states on free atoms' orbitals, made orthogonal by Löwdin's method, and our own script averages over energy, so counts and shares are approximate.", "A shell's centre is the mean energy of the middle 80% of its filled states, over all its element's atoms, and its marks are the means around their 10% and 90% points. Its count includes its share of the bonds, so a formally empty shell has one too.", "What a shell has below the lowest energy that is counted, as in the 2s bands of N, O and F, is left out, so its count can be short.", "Energies are from the valence-band top, and states are counted down to −12 eV, or −17 for Cs 5p. A shell may have gaps between its marks, so its centre is a mean and needn't be a level. Weight in a distant band can pull a mark far out, and the centre too.", "The shares of the highest filled and the lowest empty state are means over any states that are degenerate with them. Those within 0.3 eV can differ, since a flatter band nearby can outweigh that state.", "The rest of the states lies in shells that aren't named, such as most elements' outer s, or in no orbital, as between the atoms. Most metals' empty p shells aren't projected on, so their neighbours' counts and shares take in part of that weight.", "The empty d shell of Cs isn't projected on, so the other atoms' shares take in part of that weight.", "These states are calculated without spin–orbit coupling, which would split Br 4p and Cs 5p.", "The remaining notes are on the crystal's structure and ground state.", "The gap of a halide in r²SCAN+rVV10 is typically 25 to 35% too narrow, by our tests."], "values": {"filled_shells": {"Cs 5p": {"electrons_per_atom": 6.0, "centre_eV": -6.11, "lower_mark_eV": -6.4, "upper_mark_eV": -5.4}, "Ti 3d": {"electrons_per_atom": 1.9, "centre_eV": -3.7, "lower_mark_eV": -4.8, "upper_mark_eV": -1.5}, "Br 4p": {"electrons_per_atom": 5.5, "centre_eV": -0.62, "lower_mark_eV": -2.4, "upper_mark_eV": -0.2}, "F 2p": {"electrons_per_atom": 5.6, "centre_eV": -3.36, "lower_mark_eV": -4.6, "upper_mark_eV": -2.4}}, "shares_within_0.3_eV_of_the_valence_band_top_percent": {"Br 4p": 89, "F 2p": 6, "Ti 3d": 1, "the rest": 3}, "shares_within_0.3_eV_of_the_conduction_band_bottom_percent": {"Ti 3d": 82, "F 2p": 11, "Br 4p": 5, "the rest": 2}, "shares_of_the_highest_filled_state_percent": {"Br 4p": 89, "F 2p": 9, "the rest": 1}, "shares_of_the_lowest_empty_state_percent": {"Ti 3d": 83, "F 2p": 10, "Br 4p": 3, "the rest": 3}}, "structure": {"cell": {"a": 7.096, "c": 8.634}, "sites": [["Cs", "4d", 0, 0.5, 0.25], ["Ti", "2a", 0, 0, 0], ["Br", "4e", 0, 0, 0.2954], ["F", "8h", 0.185, 0.185, 0]], "relaxed_in": "r²SCAN+rVV10", "starting_structure": "a calculated one from the Alexandria database"}, "ground_state": {"method": "r²SCAN+rVV10", "program": "our DFT code", "energy_above_hull_meV_per_atom": 34, "magnetic_order": "none"}, "notes_on_the_results": {"notes": ["The highest energy at which Cs 5p holds most of the states is −5.80 eV, and the next band begins 1.05 eV above that."]}, "run_times": {"this_property": ["Our DFT code, r²SCAN+rVV10 single point with density of states (9 atoms, 5×5×5 k-mesh, 11×11×11 k-mesh for the density of states): 18 s on 16 vCPUs (Intel Xeon)."]}}